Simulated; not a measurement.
{"formula": "Sr2Ni(SeO3)3", "space_group": "P-1", "property": "orbital make-up of the electronic states", "method": {"name": "r²SCAN+U (U = 2.4 eV on Ni), with Löwdin's projections of the states", "program": "our DFT code", "known_error": "In our tests on eleven compounds of Cr to Ni, VASP's U, which acts on other orbitals than our DFT code's, gave the d states 1 to 9 points more of the valence edge, in one made the lowest empty state another band's, and moved the d states' centre up by up to 0.4 eV and the anion's p down by up to 0.6 in the five where those were compared, while another choice of orbitals often changes a share by 10 to 60% of itself."}, "notes": ["Our DFT code projects the states on free atoms' orbitals, made orthogonal by Löwdin's method, and our own script averages over energy, so counts and shares are approximate.", "A shell's centre is the mean energy of the middle 80% of its filled states, over all its element's atoms, and its marks are the means around their 10% and 90% points. Its count includes its share of the bonds, so a formally empty shell has one too.", "What a shell has below the lowest energy that is counted, as in the 2s bands of N, O and F, is left out, so its count can be short.", "Energies are from the valence-band top, and states are counted down to −12 eV. A shell may have gaps between its marks, so its centre is a mean and needn't be a level. Weight in a distant band can pull a mark far out, and the centre too.", "The U lowers the filled states of the shell that it acts on and raises the empty ones, so these figures depend on its size.", "The shares of the highest filled and the lowest empty state are means over any states that are degenerate with them. Those within 0.3 eV can differ, since a flatter band nearby can outweigh that state.", "The rest of the states lies in shells that aren't named, such as most elements' outer s, or in no orbital, as between the atoms. Most metals' empty p shells aren't projected on, so their neighbours' counts and shares take in part of that weight.", "The empty d shell of Sr is projected on for the shares, and not for the counts.", "The d shell of Sr is wide enough to take in part of the neighbours' states, so its weight in the filled states can be too high.", "These states are calculated without spin–orbit coupling, which would split Se 4p.", "The remaining notes are on the crystal's structure and ground state.", "In our tests on oxides of divalent Mn or Ni, the gap in r²SCAN with a U was mostly too narrow, by up to 1.8 eV.", "r²SCAN+U can choose the wrong magnetic order, or give one to a crystal that really has none."], "values": {"filled_shells": {"Ni 3d": {"electrons_per_atom": 8.2, "centre_eV": -2.57, "lower_mark_eV": -5.1, "upper_mark_eV": -0.8}, "Se 4p": {"electrons_per_atom": 2.1, "centre_eV": -4.96, "lower_mark_eV": -6.6, "upper_mark_eV": -1.3}, "O 2p": {"electrons_per_atom": 5.0, "centre_eV": -2.76, "lower_mark_eV": -6.1, "upper_mark_eV": -0.8}}, "shares_within_0.3_eV_of_the_valence_band_top_percent": {"O 2p": 67, "Ni 3d": 14, "Se 4p": 9, "Sr 4d": 1, "the rest": 9}, "shares_within_0.3_eV_of_the_conduction_band_bottom_percent": {"Ni 3d": 61, "Se 4p": 17, "O 2p": 11, "Sr 4d": 2, "the rest": 9}, "shares_of_the_highest_filled_state_percent": {"O 2p": 67, "Ni 3d": 12, "Se 4p": 10, "Sr 4d": 2, "the rest": 10}, "shares_of_the_lowest_empty_state_percent": {"Ni 3d": 53, "Se 4p": 21, "O 2p": 11, "Sr 4d": 3, "the rest": 12}}, "structure": {"cell": {"a": 7.305, "b": 7.622, "c": 8.732, "alpha": 103.06, "beta": 105.59, "gamma": 95.25}, "sites": [["Sr", "2i", 0.1264, 0.4826, 0.3049], ["Sr", "2i", 0.2556, 0.9148, 0.1107], ["Ni", "2i", 0.4046, 0.6648, 0.7468], ["Se", "2i", 0.1375, 0.9165, 0.7043], ["Se", "2i", 0.2666, 0.3625, 0.9117], ["Se", "2i", 0.4042, 0.2128, 0.5448], ["O", "2i", 0.0091, 0.1239, 0.1815], ["O", "2i", 0.026, 0.2949, 0.854], ["O", "2i", 0.135, 0.6979, 0.5973], ["O", "2i", 0.2697, 0.589, 0.9097], ["O", "2i", 0.328, 0.3612, 0.1139], ["O", "2i", 0.3352, 0.4229, 0.5731], ["O", "2i", 0.3573, 0.9443, 0.849], ["O", "2i", 0.3709, 0.7503, 0.3266], ["O", "2i", 0.4372, 0.187, 0.3566]], "relaxed_in": "r²SCAN+U (U = 2.4 eV on Ni)", "starting_structure": "a calculated one from the Materials Project"}, "ground_state": {"method": "r²SCAN+U", "program": "our DFT code", "energy_above_hull_meV_per_atom": 0, "magnetic_order": "antiferromagnetic"}, "run_times": {"this_property": ["Our DFT code, r²SCAN+U single point with density of states, 2 runs (60 atoms, 36 k-points, 240-point k-mesh for the density of states, spin-polarised): 10 to 11 min each on 16 vCPUs (AMD EPYC).", "Of these, the runs added for the analysis of the shells (methods run: r²SCAN+U) used 2.8 vCPU-hours.", "Of these, the runs added for the analysis of the band edges (methods run: r²SCAN+U) used 2.9 vCPU-hours.", "A calculation may also rest on runs that weren't added for it."]}}